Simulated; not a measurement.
{"formula": "BaGdO3", "space_group": "R-3c", "property": "lattice thermal conductivity", "of": {"temperature_K": 300}, "method": {"name": "the phonons' Boltzmann equation by relaxation times, with three-phonon and isotope scattering but none by electrons or spins, and wave-like tunnelling between branches, on forces from r²SCAN", "program": "The DFT code and phono3py 4.13, with our own scripts for the force constants", "known_error": "In our tests near 300 K, some in PBEsol, crystals that were too anharmonic for this method or had imaginary modes came out at 0.3 to 4 times the measured value."}, "notes": ["The crystal is taken as perfectly ordered, and any mixing of its elements on one kind of site, as in a solid solution, would usually lower the conductivity, and greatly if their masses differ widely.", "The supercells' electrons are smeared by 0.2 eV, which weakens any anomaly that comes from the Fermi surface.", "The remaining notes are on the crystal's structure and ground state.", "Without a U, r²SCAN can turn an insulating oxide or halide with moments into a metal.", "r²SCAN can choose the wrong magnetic order in a metal."], "caution": "Some of these results are doubtful; see the notes after them.", "values": {"conductivity_W_per_m_K": null}, "structure": {"cell": {"a": 6.223, "c": 14.969}, "sites": [["Ba", "6a", 0, 0, 0.25], ["Gd", "6b", 0, 0, 0], ["O", "18e", 0.4358, 0, 0.25]], "relaxed_in": "r²SCAN", "starting_structure": "a calculated one from the Alexandria database"}, "ground_state": {"method": "r²SCAN", "program": "dft", "energy_above_hull_meV_per_atom": 122, "magnetic_order": "ferromagnetic"}, "notes_on_the_results": {"notes": ["The conductivity isn't settled, since the fitted force constants give imaginary phonons, among them one of 38i cm⁻¹ at Γ, with 82% of its kinetic energy on O and 18% on Ba, so the crystal may be unstable at 0 K in this method, though the error from the fit or the k-points can be as large in a soft mode.", "With the imaginary modes simply left out, phono3py gives 1.3 W/(m K) at 300 K, as a mean over directions, with principal values from 1.1 to 1.4. That is by relaxation times and tunnelling, and without four-phonon scattering. It may be far off, and counts as no value. In our test in DFT, five real crystals with modes of up to 110i cm⁻¹ came out at 0.3 to 1.9 times their measured conductivities.", "The forces are those of the ferromagnetic state that was calculated, at 0 K. Heat that the spins carry is left out, and so is their scattering of phonons. That scattering would lower the lattice's part, above all where the spins are disordered. In r²SCAN the crystal has no gap, or one of under 0.1 eV. Heat that electrons carry, which is most of a good metal's, is left out, and so is their scattering of phonons. In our test, InAs, InSb and black phosphorus, whose calculated gaps are under 0.1 eV, came within 13% of their measured conductivities. Cu, TiC and θ-TaN came within 15% of the lattice's part in published calculations that have that scattering, but W was 4 times as high. Al was about 2 to 3.5 times as high as published even without it. TiN, HfN, TaC and NbC, which were checked for their high values, were 4 to 9 times as high as published lattice parts.", "Its harmonic spectrum, by frozen waves, has a mode of 33i cm⁻¹ at Γ, so the crystal may distort at 0 K, and all of this is for the undistorted structure. r²SCAN can invent an imaginary mode in a magnetic metal: in our test it gave a stable ferromagnet (hcp Co) a large one, in two programs. In those waves only one wavevector has an imaginary mode, as in that test, so it may well be invented, and the same error may be in the other modes."]}, "run_times": {"this_property": ["Drawing of randomly displaced supercells: 1 s on 4 vCPUs (AMD EPYC).", "r²SCAN single point, 100 runs (spin-polarised): from 29 s (30 atoms, 36 k-points) to 2.9 min (50 atoms, 72 k-points) on 16 vCPUs, summing to 91 min.", "phono3py, harmonic phonons, after a fit of force constants to given forces (10 atoms, 1,215 q-points): 17 s on 16 vCPUs (Intel Xeon).", "phono3py, phonon Boltzmann transport by relaxation times with three-phonon scattering, after a fit of force constants to given forces (10 atoms, 1,215 q-points): 2.3 min on 16 vCPUs (AMD EPYC).", "Together these used 25 vCPU-hours."]}}